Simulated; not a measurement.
{"formula": "Au3GeSb2", "space_group": "I4/mmm", "property": "Mössbauer parameters", "of": {"nucleus": "121Sb"}, "method": {"name": "r²SCAN", "program": "dft", "known_error": "In our tests its isomer shifts missed 16 measured ones by 0.5 mm/s on average, and its quadrupole couplings missed 83 measured ones of various elements, three of them Sb's, by 10% in the median."}, "notes": ["The parameters are for atoms at rest. Velocities are for the γ ray of 37.13 keV. The coupling is eQVzz, for the ground level's tabulated quadrupole moment Q of −543 mb (Stone, IAEA, INDC(NDS)-0833, 2021).", "The isomer shift is against InSb, from the density at the nucleus by a straight line that is fitted to the measured shifts of 16 sites. In our tests that line put InSb itself at +0.47 mm/s, and not at zero. How well it ranks similar crystals hasn't been tested.", "Spin–orbit coupling is left out, which can move the gradients at and beside Au and Sb. In our tests it moved some heavy elements' by next to nothing, and Bi's in Bi₂Se₃ by over half."], "values": {"sites": {"Sb": {"isomer_shift_mm_per_s": -1.48, "quadrupole_coupling_mm_per_s": 2.43, "Vzz_1e21_V_per_m2": -5.54, "asymmetry": 0.03, "Vzz_axis": "along c (towards a neighbouring Au)"}}}, "structure": {"cell": {"a": 3.962, "c": 16.971}, "sites": [["Au", "2a", 0, 0, 0], ["Au", "4e", 0, 0, 0.3352], ["Ge", "2b", 0, 0, 0.5], ["Sb", "4e", 0, 0, 0.1604]], "relaxed_in": "r²SCAN", "starting_structure": "a calculated one from the Alexandria database"}, "ground_state": {"method": "r²SCAN", "program": "dft", "energy_above_hull_meV_per_atom": 92, "magnetic_order": "none"}, "notes_on_the_results": {"notes": ["By Löwdin's projections, Sb's valence shell holds 1.83 s and 3.43 p electrons, of which the p orbital along the axis of Vzz holds 1.18 electrons, and the two across it 1.13 each on average. These counts move charge from anions to cations, so they compare only between sites with like neighbours, and to about 0.03 electron. In our tests an imbalance of under 0.2 electron followed the gradient poorly. In a few test crystals an s electron was worth about −19 mm/s of shift, and a p electron +1.", "The remaining notes are on the crystal's structure and ground state.", "The crystal's relaxation began in space group C2/m with 6 atoms in the primitive cell, and ended within 0.03 Å of the higher symmetry of space group I4/mmm."]}, "run_times": {"this_property": ["r²SCAN single point with electric field gradients, 2 runs (6 atoms): 16 s (1,440 k-points) and 29 s (3,087 k-points) on 16 vCPUs (AMD EPYC).", "r²SCAN single point (6 atoms, 648 k-points): 38 s on 4 vCPUs (AMD EPYC).", "Together these used 15 vCPU-minutes."]}}